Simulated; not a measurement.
{"formula": "ZnO", "space_group": "P6_3mc", "property": "relaxed structure and ground state", "method": {"name": "rVV10", "program": "VASP 6.6.1", "in_general": "The crystal is relaxed with density functional theory in VASP, a plane-wave PAW code, using rVV10, a nonlocal van der Waals functional, with spin. DFT starts from a learned potential's guess (PET-MAD or PET-OMat) where that lies near the starting structure, and from the starting structure too where the guess goes far. A few collinear magnetic orders are tried wherever a moment survives, and the relaxation keeps the starting symmetry unless such an order lowers it. All this is at 0 K, for perfectly ordered crystals, without zero-point energy, spin–orbit coupling or a Hubbard U. VASP gives the energies, forces and stresses, and our own optimiser moves the atoms and the cell, with the stress corrected for the finite cutoff."}, "values": {"volume_Å3_per_atom": 12.43, "density_g_per_cm3": 5.43, "formation_energy_eV_per_atom": -1.582, "band_gap_eV": 0.57, "least_direct_gap_eV": 0.57, "magnetic_order": "none"}, "structure": {"cell": {"a": 3.286, "c": 5.318}, "sites": [["Zn", "2b", "1/3", "2/3", 0], ["O", "2b", "1/3", "2/3", 0.3782]], "relaxed_in": "rVV10", "starting_structure": "a measured one from the Crystallography Open Database", "before_relaxation": {"space_group": "P6_3mc", "cell": {"a": 3.249, "c": 5.206}, "sites": [["Zn", "2b", "1/3", "2/3", 0], ["O", "2b", "1/3", "2/3", 0.379]]}}, "measured": ["Measured at 298 K: a = 3.249 Å and c = 5.206 Å (Schreyer et al., Journal of Applied Crystallography, 2014; COD 2300450). The relaxed volume is 4.5% larger. In the measured cell, the relaxed fractional coordinates put every atom within 0.01 Å of its measured place."], "notes_on_the_results": {"notes": ["Relaxed ZnO: space group P6_3mc, 4 atoms in the primitive cell, 12.43 Å³ per atom, 5.43 g/cm³", "Neighbours: Zn has 4 O (3 at 2.00 and 1 at 2.01 Å) [ZnO₄ tetrahedron]. O has 4 Zn (3 at 2.00 and 1 at 2.01 Å). The shortest Zn–Zn distance is 3.27 Å.", "Formation energy: −1.582 eV per atom, from hcp Zn (space group P6_3/mmc) and O₂ molecules.", "Magnetism: no moments survive from a start with parallel spins.", "Band gap (rVV10): 0.57 eV, direct, at Γ."]}, "run_times": {"this_calculation": ["VASP, rVV10 single point, 3 runs (4 atoms): from 17 s (144 k-points, spin-polarised, light settings) to 19 s (486 k-points) on 16 vCPUs (AMD EPYC), summing to 55 s.", "The learned potential PET-OMat, finite-difference Hessian to precondition DFT's relaxation (4 atoms): 8 s on 4 vCPUs (AMD EPYC).", "VASP, rVV10 relaxation (4 atoms, 245 k-points, 3 steps): 54 s on 16 vCPUs (AMD EPYC).", "VASP, rVV10 single point with band energies (4 atoms, 486 k-points, bands at 191 k-points): 34 s on 16 vCPUs (AMD EPYC).", "Together these used 39 vCPU-minutes."]}}